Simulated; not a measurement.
{"formula": "YSc5Ru4", "space_group": "P4/mmm", "property": "electric field gradients and quadrupole couplings", "method": {"name": "r²SCAN", "program": "dft", "known_error": "In our tests on 74 crystals, 83 quadrupole couplings of various elements lay typically 10% from the measured ones, and within 25% four times in five, though small ones can be far off."}, "notes": ["The gradients are for atoms at rest. Vzz is the tensor's principal value of largest size. A coupling is the size of eQVzz/h, for the isotope's tabulated quadrupole moment Q (Stone, IAEA, INDC(NDS)-0833, 2021). A site's number counts its element's sites in the structure's order."], "caution": "Some of these results are doubtful; see the notes after them.", "structure": {"cell": {"a": 3.227, "c": 18.047}, "sites": [["Y", "1a", 0, 0, 0], ["Sc", "1d", 0.5, 0.5, 0.5], ["Sc", "2h", 0.5, 0.5, 0.154], ["Sc", "2h", 0.5, 0.5, 0.3257], ["Ru", "2g", 0, 0, 0.2328], ["Ru", "2g", 0, 0, 0.4115]], "relaxed_in": "r²SCAN", "starting_structure": "a calculated one from the Alexandria database"}, "values": {"sites": {"Y": {"Vzz_1e21_V_per_m2": -7.91, "asymmetry": 0.0}, "Sc1": {"Vzz_1e21_V_per_m2": 0.13, "asymmetry": 0.0, "Vzz_axis": "along c", "isotope": "45Sc", "quadrupole_coupling_size_MHz": 0.685, "highest_NQR_line_MHz": 0.147}, "Sc2": {"Vzz_1e21_V_per_m2": 0.47, "asymmetry": 0.0, "Vzz_axis": "along c", "isotope": "45Sc", "quadrupole_coupling_size_MHz": 2.5, "highest_NQR_line_MHz": 0.535}, "Sc3": {"Vzz_1e21_V_per_m2": -0.07, "asymmetry": 0.0, "Vzz_axis": "along c", "isotope": "45Sc", "quadrupole_coupling_size_MHz": 0.389, "highest_NQR_line_MHz": 0.083}, "Ru1": {"Vzz_1e21_V_per_m2": 3.36, "asymmetry": 0.0, "isotope": "101Ru", "quadrupole_coupling_size_MHz": 37.3, "highest_NQR_line_MHz": 11.2}, "Ru2": {"Vzz_1e21_V_per_m2": -0.04}}}, "ground_state": {"method": "r²SCAN", "program": "dft", "energy_above_hull_meV_per_atom": 51, "magnetic_order": "none"}, "notes_on_the_results": {"notes": ["At Sc1, a coarser mesh of k-points changes the gradient by 10%.", "At Sc3, a coarser mesh of k-points changes the gradient by 11%.", "At Y, Ru1 and Ru2, a coarser mesh of k-points may change the gradient by up to a quarter, or by 0.04 × 10²¹ V/m² where it is small.", "At Ru2 the asymmetry comes out as 0.00, and 101Ru's coupling and highest NQR line as 0.423 and 0.127 MHz. Only Vzz is given as a value, and it shows only that the gradient is near zero, since in a metal so small a one may be mostly the k-mesh's noise."]}, "run_times": {"this_property": ["r²SCAN single point with electric field gradients, 2 runs (10 atoms): 13 s (1,024 k-points) and 16 s (2,028 k-points) on 16 vCPUs (AMD EPYC)."]}}